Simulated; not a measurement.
{"formula": "Sc2Au8Al", "space_group": "Immm", "property": "plasma frequency and Fermi velocity", "method": {"name": "r²SCAN", "program": "The DFT code and BoltzTraP2 26.3.1", "known_error": "In our tests on 28 metals, its plasma frequencies missed the measured ones by 13% in the median and were mostly too high, most of all in the magnets Fe and FeSn, at 1.7 and 2.6 times the measured."}, "notes": ["BoltzTraP2 interpolated the bands from 1173 irreducible k-points. The sums over the Fermi surface are at 300 K, without spin–orbit coupling. The plasma frequency is Drude's, unscreened. All electrons are taken to have one mean free path λ, which isn't calculated. Correlations that make electrons heavier are left out."], "structure": {"cell": {"a": 4.715, "b": 6.479, "c": 12.965}, "sites": [["Sc", "4i", 0, 0, 0.1994], ["Au", "4g", 0, 0.2245, 0], ["Au", "4j", 0.5, 0, 0.3257], ["Au", "8l", 0, 0.2826, 0.3685], ["Al", "2c", 0.5, 0.5, 0]], "relaxed_in": "r²SCAN", "starting_structure": "a calculated one from the Alexandria database"}, "values": {"plasma_frequency_eV": 4.54, "rms_fermi_velocity_1e5_m_per_s": 7.27, "resistivity_times_mean_free_path_1e-16_ohm_m2": 18.4, "lowest_plasma_frequency_eV": 2.87, "highest_plasma_frequency_eV": 5.28, "resistivity_times_mean_free_path_along_best_axis_1e-16_ohm_m2": 13.6, "resistivity_times_mean_free_path_along_worst_axis_1e-16_ohm_m2": 43.4}, "ground_state": {"method": "r²SCAN", "program": "dft", "energy_above_hull_meV_per_atom": 46, "magnetic_order": "none"}, "notes_on_the_results": {"notes": ["The plasma frequency is 5.28 eV along a, 5.06 along b and 2.87 along c, with a root mean square of 4.54. On their own k-mesh, these sums have 0.27 states per eV and atom at the Fermi level.", "The resistivity times λ is 13.6 × 10⁻¹⁶ Ω m² along a, 15.1 along b and 43.4 along c, with a harmonic mean of 18.4."]}, "run_times": {"this_property": ["r²SCAN single point with band energies, 8 runs (11 atoms, 240 k-points): from 8 s (bands at 66 k-points) to 36 s (bands at 320 k-points) on 16 vCPUs, summing to 3.1 min.", "BoltzTraP2, band interpolation and Boltzmann transport, 4 runs (11 atoms, 7 bands): from 5 s (66 irreducible k-points) to 10 s (1,173 irreducible k-points) on 4 vCPUs (Intel Xeon), summing to 27 s.", "Together these used 52 vCPU-minutes."]}}